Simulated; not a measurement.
{"material": "monolayer MoSi₂N₄ on Ti(11-20)", "family": "contacts to monolayer semiconductors", "design": {"channel": "MoSi2N4", "contact": "Ti", "face": "(11-20)"}, "system": "monolayer MoSi₂N₄ on Ti(11-20)", "channel": "MoSi₂N₄", "contact": "Ti", "contact_structure": "hcp", "contact_face": "(11-20)", "method": "One unstrained sheet on a slab of the contact, relaxed in r²SCAN+rVV10 by our DFT code, with 0.1 eV of Gaussian smearing, from a structure that the learned potential PET-MAD had chosen and relaxed. The free sheet's HSE06 band edges, with spin–orbit shifts from r²SCAN in VASP, are placed by the electrostatic potential at the sheet's innermost atoms. The values are the cells' weighted mean.", "check_against_measurements": {"summary": "Against published spectra of 18 monolayers on clean conductors (such as those of Bruix et al.), hole barriers were 0.20 eV off (root mean square, and 0.64 at worst), and the change from one channel to another 0.13 eV off, while three monolayer transistors' electron barriers (Xing et al. and Liu et al.) were 0.16 to 0.63 eV under the calculated ones. The change from one contact to another is much less sure: in those spectra it was 0.23 eV off, no better than predicting no change (0.20), and in devices, mostly of thicker flakes that were calculated as one sheet, it was 0.34 eV off against 0.42, a gain that rests on one laboratory's series, with only 5 of 14 large calculated changes measured at half their size or more. One more measured contact gave no result, as its relaxation didn't settle. A later comparison, with one spectrum each of MoSSe, WSSe, PtTe₂, phosphorene, arsenene and PbI₂ (such as that of Sakano et al.), was worse: their hole barriers were 0.38 eV off (0.73 for phosphorene), and a change of channel 0.41 eV, against 0.73 for predicting none. Beyond those, only the dichalcogenides of Mo and W, PtSe₂, InSe and GaSe were compared. The other properties, the metallic compounds and most of the other contacts weren't.", "properties": {"electron barrier": {"bar": "missed, with an error of 0.23 eV in a change of contact in spectra, against 0.20 for predicting no change, though it met the bar in devices and, over all the spectra, for a change of channel", "least_change_taken_as_resolved": "0.45 eV"}, "hole barrier": {"bar": "missed, with an error of 0.23 eV in a change of contact in spectra, against 0.20 for predicting no change, though it met the bar in devices and, over all the spectra, for a change of channel", "least_change_taken_as_resolved": "0.45 eV"}}, "failed": {"a barrier's change between two contacts, against spectra": "an error in a change of 0.23 eV, against a bar of 0.40 and 0.20 for predicting no change, though it beat that against devices"}}, "limits": "This is an ideal, clean and static contact to an undoped sheet, unlike a metal that is evaporated straight onto one. The free sheet's edges are moved rigidly, which leaves out the contact's screening of the gap and the mixing of their states. Barriers read from transistors can be far lower. Only pure Fe, Co and Ni have spin, and no charge density wave is looked for, though a contact's free top layer can relax into one. The sheet can shift one thin slab's work function by up to about 0.3 eV.", "caution": "Some of these results are doubtful; see the notes after them.", "definitions": "The electron barrier is the sheet's conduction edge less the Fermi level, and the hole barrier the Fermi level less its valence edge. The spacing is between the two facing planes of atoms. The work of separation parts the two without letting either relax.", "free_sheet": {"structure": "MoSi₂N₄ type (α₁)", "lattice_A": [2.889, 2.889], "ionisation_energy_eV": 5.873, "electron_affinity_eV": 3.496}, "values": {"electron_barrier_eV": -0.055, "hole_barrier_eV": 2.432, "work_function_of_slab_underside_eV": 3.326, "vacuum_level_change_on_adding_sheet_eV": 0.074, "rigid_work_of_separation_J_per_m2": 0.731, "spacing_between_outer_planes_A": 2.426}, "cells": [{"contact_thickness": "6 planes", "contact_strains": [0.0271, -0.0248], "area_A2": 93.98, "weight": 0.5, "values": {"electron_barrier_eV": -0.055, "hole_barrier_eV": 2.432, "work_function_of_slab_underside_eV": 3.34, "vacuum_level_change_on_adding_sheet_eV": 0.061, "rigid_work_of_separation_J_per_m2": 0.718, "spacing_between_outer_planes_A": 2.43}, "largest_force_eV_per_A": 0.026, "structure_from_learned_potential": {"cell_A": [[-2.889, 10.009, 0.0], [-7.223, -7.507, 0.0], [0.0, 0.0, 30.581]], "symbols": ["Mo", "N", "Si", "N", "N", "Si", "N", "Mo", "N", "Si", "N", "N", "Si", "N", "Mo", "N", "Si", "N", "N", "Si", "N", "Mo", "N", "Si", "N", "N", "Si", "N", "Mo", "N", "Si", "N", "N", "Si", "N", "Mo", "N", "Si", "N", "N", "Si", "N", "Mo", "N", "Si", "N", "N", "Si", "N", "Mo", "N", "Si", "N", "N", "Si", "N", "Mo", "N", "Si", "N", "N", "Si", "N", "Mo", "N", "Si", "N", "N", "Si", "N", "Mo", "N", "Si", "N", "N", "Si", "N", "Mo", "N", "Si", "N", "N", "Si", "N", "Mo", "N", "Si", "N", "N", "Si", "N", "Ti", "Ti", "Ti", "Ti", "Ti", "Ti", "Ti", "Ti", "Ti", "Ti", "Ti", "Ti", "Ti", "Ti", "Ti", "Ti", "Ti", "Ti", "Ti", "Ti", "Ti", "Ti", "Ti", "Ti", "Ti", "Ti", "Ti", "Ti", "Ti", "Ti", "Ti", "Ti", "Ti", "Ti", "Ti", "Ti", "Ti", "Ti", "Ti", "Ti", "Ti", "Ti", "Ti", "Ti", "Ti", "Ti", "Ti", "Ti"], "positions_A": [[-9.174, -1.008, 20.065], [-9.182, 0.657, 21.318], [-9.184, 0.657, 23.059], [-7.74, -0.175, 23.564], [-9.169, 0.656, 18.759], [-9.162, 0.661, 17.072], [-7.7, -0.182, 16.47], [-10.626, 1.482, 20.054], [-10.629, 3.15, 21.331], [-10.628, 3.156, 23.07], [-9.184, 2.322, 23.571], [-10.637, 3.146, 18.799], [-10.646, 3.174, 17.118], [-9.202, 2.348, 16.487], [-12.071, 3.989, 20.086], [-12.072, 5.661, 21.346], [-12.071, 5.659, 23.081], [-10.626, 4.823, 23.58], [-12.08, 5.658, 18.84], [-12.049, 5.669, 17.162], [-10.613, 4.842, 16.62], [-7.739, 1.489, 20.068], [-7.742, 3.153, 21.337], [-7.739, 3.157, 23.074], [-6.294, 2.322, 23.575], [-7.748, 3.147, 18.803], [-7.746, 3.17, 17.121], [-6.289, 2.365, 16.507], [-9.185, 3.987, 20.082], [-9.184, 5.661, 21.345], [-9.182, 5.659, 23.08], [-7.736, 4.825, 23.581], [-9.177, 5.677, 18.842], [-9.175, 5.648, 17.167], [-7.727, 4.838, 16.62], [-10.626, 6.501, 20.089], [-10.622, 8.171, 21.328], [-10.626, 8.165, 23.066], [-9.18, 7.332, 23.57], [-10.612, 8.168, 18.784], [-10.631, 8.151, 17.097], [-9.195, 7.293, 16.487], [-6.295, 3.987, 20.088], [-6.29, 5.663, 21.346], [-6.292, 5.66, 23.08], [-4.845, 4.827, 23.581], [-6.292, 5.673, 18.851], [-6.288, 5.644, 17.182], [-4.856, 4.824, 16.621], [-7.736, 6.501, 20.093], [-7.734, 8.171, 21.322], [-7.738, 8.166, 23.062], [-6.292, 7.333, 23.568], [-7.737, 8.138, 18.763], [-7.735, 8.154, 17.064], [-6.29, 7.278, 16.484], [-9.176, 8.998, 20.056], [-9.182, 10.664, 21.324], [-9.184, 10.665, 23.063], [-7.74, 9.832, 23.567], [-9.19, 10.686, 18.785], [-9.16, 10.684, 17.1], [-7.73, 9.834, 16.573], [-3.405, 3.994, 20.092], [-3.398, 5.668, 21.337], [-3.402, 5.662, 23.073], [-1.956, 4.829, 23.576], [-3.407, 5.674, 18.819], [-3.4, 5.644, 17.137], [-1.969, 4.813, 16.601], [-4.843, 6.503, 20.082], [-4.847, 8.168, 21.318], [-4.85, 8.165, 23.059], [-3.405, 7.333, 23.565], [-4.841, 8.154, 18.745], [-4.842, 8.145, 17.051], [-3.373, 7.3, 16.47], [-6.289, 8.992, 20.048], [-6.295, 10.658, 21.328], [-6.295, 10.664, 23.066], [-4.85, 9.83, 23.568], [-6.279, 10.685, 18.796], [-6.304, 10.678, 17.115], [-4.869, 9.839, 16.473], [-7.736, 11.497, 20.077], [-7.74, 13.163, 21.344], [-7.738, 13.166, 23.08], [-6.293, 12.33, 23.578], [-7.733, 13.154, 18.822], [-7.728, 13.177, 17.143], [-6.269, 12.363, 16.518], [0.412, -0.081, 14.195], [-3.511, -3.444, 14.202], [-3.265, 2.945, 14.195], [-7.196, -0.379, 14.162], [-2.505, 0.033, 14.171], [-6.445, -3.228, 14.175], [-6.178, 3.154, 14.213], [-2.873, 7.192, 14.187], [-5.379, -5.602, 12.735], [-1.878, -1.935, 12.593], [-8.691, -2.479, 12.774], [-5.01, 1.241, 12.745], [-1.015, 2.128, 12.788], [-4.675, -1.549, 12.758], [-4.318, 5.281, 12.721], [-7.796, 1.627, 12.586], [-3.612, -3.753, 11.309], [-7.223, -7.507, 11.309], [-6.862, -0.626, 11.309], [-3.25, 3.128, 11.309], [-6.441, -3.44, 11.309], [-2.829, 0.313, 11.309], [-2.468, 7.194, 11.309], [-6.08, 3.44, 11.309], [-1.806, -1.877, 9.803], [-5.417, -5.63, 9.803], [-5.056, 1.251, 9.803], [-8.668, -2.502, 9.803], [-4.635, -1.564, 9.803], [-1.023, 2.189, 9.803], [-7.885, 1.564, 9.803], [-4.274, 5.317, 9.803], [-7.223, -7.507, 8.353], [-3.612, -3.753, 8.353], [-3.25, 3.128, 8.353], [-6.862, -0.626, 8.353], [-2.829, 0.313, 8.353], [-6.441, -3.44, 8.353], [-6.08, 3.44, 8.353], [-2.468, 7.194, 8.353], [-5.417, -5.63, 7.0], [-1.806, -1.877, 7.0], [-8.668, -2.502, 7.0], [-5.056, 1.251, 7.0], [-1.023, 2.189, 7.0], [-4.635, -1.564, 7.0], [-4.274, 5.317, 7.0], [-7.885, 1.564, 7.0]]}, "structure_after_dft": {"cell_A": [[-2.889, 10.009, 0.0], [-7.223, -7.507, 0.0], [0.0, 0.0, 30.581]], "symbols": ["Mo", "N", "Si", "N", "N", "Si", "N", "Mo", "N", "Si", "N", "N", "Si", "N", "Mo", "N", "Si", "N", "N", "Si", "N", "Mo", "N", "Si", "N", "N", "Si", "N", "Mo", "N", "Si", "N", "N", "Si", "N", "Mo", "N", "Si", "N", "N", "Si", "N", "Mo", "N", "Si", "N", "N", "Si", "N", "Mo", "N", "Si", "N", "N", "Si", "N", "Mo", "N", "Si", "N", "N", "Si", "N", "Mo", "N", "Si", "N", "N", "Si", "N", "Mo", "N", "Si", "N", "N", "Si", "N", "Mo", "N", "Si", "N", "N", "Si", "N", "Mo", "N", "Si", "N", "N", "Si", "N", "Ti", "Ti", "Ti", "Ti", "Ti", "Ti", "Ti", "Ti", "Ti", "Ti", "Ti", "Ti", "Ti", "Ti", "Ti", "Ti", "Ti", "Ti", "Ti", "Ti", "Ti", "Ti", "Ti", "Ti", "Ti", "Ti", "Ti", "Ti", "Ti", "Ti", "Ti", "Ti", "Ti", "Ti", "Ti", "Ti", "Ti", "Ti", "Ti", "Ti", "Ti", "Ti", "Ti", "Ti", "Ti", "Ti", "Ti", "Ti"], "positions_A": [[-9.196, -1.019, 20.083], [-9.206, 0.646, 21.322], [-9.205, 0.647, 23.059], [-7.761, -0.185, 23.56], [-9.191, 0.648, 18.805], [-9.178, 0.659, 17.076], [-7.714, -0.192, 16.548], [-10.648, 1.475, 20.071], [-10.651, 3.136, 21.336], [-10.65, 3.146, 23.071], [-9.205, 2.312, 23.566], [-10.661, 3.142, 18.844], [-10.684, 3.169, 17.122], [-9.241, 2.346, 16.556], [-12.094, 3.98, 20.106], [-12.095, 5.651, 21.351], [-12.092, 5.649, 23.083], [-10.648, 4.812, 23.576], [-12.1, 5.652, 18.89], [-12.075, 5.666, 17.184], [-10.642, 4.84, 16.687], [-7.761, 1.479, 20.09], [-7.763, 3.142, 21.341], [-7.76, 3.147, 23.076], [-6.315, 2.312, 23.57], [-7.769, 3.138, 18.852], [-7.78, 3.157, 17.132], [-6.322, 2.353, 16.571], [-9.209, 3.977, 20.105], [-9.206, 5.649, 21.352], [-9.203, 5.649, 23.084], [-7.757, 4.814, 23.578], [-9.202, 5.659, 18.897], [-9.2, 5.632, 17.196], [-7.755, 4.824, 16.696], [-10.65, 6.49, 20.112], [-10.642, 8.164, 21.331], [-10.647, 8.155, 23.067], [-9.202, 7.322, 23.566], [-10.637, 8.152, 18.829], [-10.651, 8.138, 17.097], [-9.212, 7.27, 16.573], [-6.318, 3.978, 20.106], [-6.31, 5.651, 21.35], [-6.312, 5.65, 23.081], [-4.866, 4.816, 23.575], [-6.316, 5.66, 18.896], [-6.316, 5.639, 17.199], [-4.884, 4.832, 16.681], [-7.759, 6.489, 20.115], [-7.754, 8.164, 21.327], [-7.758, 8.156, 23.064], [-6.313, 7.323, 23.562], [-7.758, 8.134, 18.813], [-7.759, 8.143, 17.073], [-6.313, 7.271, 16.552], [-9.197, 8.988, 20.076], [-9.204, 10.652, 21.329], [-9.205, 10.655, 23.065], [-7.761, 9.822, 23.565], [-9.205, 10.671, 18.839], [-9.188, 10.68, 17.123], [-7.762, 9.828, 16.623], [-3.429, 3.986, 20.111], [-3.417, 5.659, 21.341], [-3.423, 5.652, 23.074], [-1.977, 4.819, 23.571], [-3.428, 5.66, 18.867], [-3.429, 5.641, 17.153], [-1.999, 4.808, 16.664], [-4.865, 6.49, 20.104], [-4.869, 8.162, 21.321], [-4.87, 8.155, 23.059], [-3.426, 7.323, 23.56], [-4.864, 8.14, 18.797], [-4.862, 8.133, 17.061], [-3.386, 7.294, 16.541], [-6.313, 8.985, 20.068], [-6.316, 10.646, 21.332], [-6.316, 10.653, 23.068], [-4.872, 9.82, 23.564], [-6.31, 10.671, 18.844], [-6.332, 10.672, 17.13], [-4.908, 9.825, 16.558], [-7.759, 11.49, 20.097], [-7.763, 13.154, 21.345], [-7.759, 13.156, 23.079], [-6.315, 12.32, 23.572], [-7.759, 13.152, 18.853], [-7.753, 13.175, 17.128], [-6.288, 12.358, 16.596], [0.269, -0.029, 14.175], [-3.51, -3.498, 14.173], [-3.287, 2.988, 14.206], [-7.008, -0.462, 14.135], [-2.694, 0.099, 14.144], [-6.46, -3.355, 14.162], [-6.149, 3.191, 14.211], [-2.735, 7.136, 14.18], [-5.392, -5.607, 12.791], [-1.858, -1.942, 12.681], [-8.714, -2.532, 12.822], [-5.063, 1.196, 12.755], [-0.967, 2.205, 12.821], [-4.631, -1.522, 12.743], [-4.276, 5.299, 12.768], [-7.822, 1.629, 12.687], [-3.612, -3.753, 11.338], [-7.223, -7.507, 11.338], [-6.862, -0.626, 11.338], [-3.25, 3.128, 11.338], [-6.441, -3.44, 11.338], [-2.829, 0.313, 11.338], [-2.468, 7.194, 11.338], [-6.08, 3.44, 11.338], [-1.806, -1.877, 9.872], [-5.417, -5.63, 9.872], [-5.056, 1.251, 9.872], [-8.668, -2.502, 9.872], [-4.635, -1.564, 9.872], [-1.023, 2.189, 9.872], [-7.885, 1.564, 9.872], [-4.274, 5.317, 9.872], [-7.223, -7.507, 8.425], [-3.612, -3.753, 8.425], [-3.25, 3.128, 8.425], [-6.862, -0.626, 8.425], [-2.829, 0.313, 8.425], [-6.441, -3.44, 8.425], [-6.08, 3.44, 8.425], [-2.468, 7.194, 8.425], [-5.417, -5.63, 7.069], [-1.806, -1.877, 7.069], [-8.668, -2.502, 7.069], [-5.056, 1.251, 7.069], [-1.023, 2.189, 7.069], [-4.635, -1.564, 7.069], [-4.274, 5.317, 7.069], [-7.885, 1.564, 7.069]]}}, {"contact_thickness": "7 planes", "contact_strains": [0.0271, -0.0248], "area_A2": 93.98, "weight": 0.5, "values": {"electron_barrier_eV": -0.055, "hole_barrier_eV": 2.432, "work_function_of_slab_underside_eV": 3.312, "vacuum_level_change_on_adding_sheet_eV": 0.088, "rigid_work_of_separation_J_per_m2": 0.744, "spacing_between_outer_planes_A": 2.421}, "largest_force_eV_per_A": 0.029, "structure_from_learned_potential": {"cell_A": [[-2.889, 10.009, 0.0], [-7.223, -7.507, 0.0], [0.0, 0.0, 32.045]], "symbols": ["Mo", "N", "Si", "N", "N", "Si", "N", "Mo", "N", "Si", "N", "N", "Si", "N", "Mo", "N", "Si", "N", "N", "Si", "N", "Mo", "N", "Si", "N", "N", "Si", "N", "Mo", "N", "Si", "N", "N", "Si", "N", "Mo", "N", "Si", "N", "N", "Si", "N", "Mo", "N", "Si", "N", "N", "Si", "N", "Mo", "N", "Si", "N", "N", "Si", "N", "Mo", "N", "Si", "N", "N", "Si", "N", "Mo", "N", "Si", "N", "N", "Si", "N", "Mo", "N", "Si", "N", "N", "Si", "N", "Mo", "N", "Si", "N", "N", "Si", "N", "Mo", "N", "Si", "N", "N", "Si", "N", "Ti", "Ti", "Ti", "Ti", "Ti", "Ti", "Ti", "Ti", "Ti", "Ti", "Ti", "Ti", "Ti", "Ti", "Ti", "Ti", "Ti", "Ti", "Ti", "Ti", "Ti", "Ti", "Ti", "Ti", "Ti", "Ti", "Ti", "Ti", "Ti", "Ti", "Ti", "Ti", "Ti", "Ti", "Ti", "Ti", "Ti", "Ti", "Ti", "Ti", "Ti", "Ti", "Ti", "Ti", "Ti", "Ti", "Ti", "Ti", "Ti", "Ti", "Ti", "Ti", "Ti", "Ti", "Ti", "Ti"], "positions_A": [[-9.897, -4.761, 21.521], [-9.904, -3.095, 22.788], [-9.905, -3.094, 24.527], [-8.461, -3.928, 25.032], [-9.911, -3.072, 20.25], [-9.881, -3.074, 18.565], [-8.452, -3.924, 18.037], [-11.35, -2.261, 21.532], [-11.353, -0.598, 22.801], [-11.349, -0.594, 24.539], [-9.905, -1.428, 25.04], [-11.359, -0.603, 20.268], [-11.357, -0.579, 18.585], [-9.9, -1.384, 17.972], [-12.796, 0.237, 21.546], [-12.795, 1.91, 22.81], [-12.792, 1.908, 24.544], [-11.346, 1.074, 25.045], [-12.788, 1.926, 20.306], [-12.785, 1.899, 18.632], [-11.338, 1.089, 18.084], [-8.458, -2.262, 21.542], [-8.461, -0.596, 22.808], [-8.459, -0.594, 24.544], [-7.014, -1.43, 25.042], [-8.454, -0.604, 20.286], [-8.449, -0.581, 18.607], [-6.991, -1.394, 17.981], [-9.905, 0.236, 21.552], [-9.9, 1.912, 22.81], [-9.902, 1.909, 24.543], [-8.455, 1.076, 25.044], [-9.902, 1.923, 20.315], [-9.899, 1.895, 18.646], [-8.466, 1.075, 18.085], [-11.346, 2.75, 21.557], [-11.344, 4.421, 22.786], [-11.348, 4.414, 24.526], [-9.903, 3.582, 25.031], [-11.348, 4.388, 20.228], [-11.346, 4.405, 18.529], [-9.901, 3.529, 17.948], [-7.016, 0.244, 21.556], [-7.009, 1.918, 22.8], [-7.012, 1.911, 24.537], [-5.566, 1.078, 25.04], [-7.018, 1.925, 20.282], [-7.01, 1.895, 18.6], [-5.58, 1.064, 18.064], [-8.454, 2.753, 21.546], [-8.457, 4.417, 22.782], [-8.46, 4.414, 24.523], [-7.015, 3.582, 25.029], [-8.452, 4.405, 20.208], [-8.452, 4.396, 18.514], [-6.983, 3.551, 17.933], [-9.9, 5.242, 21.512], [-9.906, 6.908, 22.792], [-9.905, 6.912, 24.531], [-8.461, 6.079, 25.033], [-9.89, 6.935, 20.26], [-9.915, 6.929, 18.58], [-8.48, 6.09, 17.937], [-4.124, 0.249, 21.553], [-4.121, 1.919, 22.792], [-4.124, 1.912, 24.53], [-2.678, 1.079, 25.034], [-4.11, 1.916, 20.249], [-4.129, 1.9, 18.562], [-2.693, 1.042, 17.952], [-5.561, 2.749, 21.529], [-5.57, 4.413, 22.783], [-5.571, 4.413, 24.523], [-4.127, 3.58, 25.029], [-5.556, 4.413, 20.223], [-5.55, 4.418, 18.536], [-4.088, 3.575, 17.935], [-7.014, 5.239, 21.518], [-7.016, 6.906, 22.796], [-7.015, 6.912, 24.534], [-5.571, 6.078, 25.036], [-7.025, 6.903, 20.264], [-7.034, 6.931, 18.583], [-5.59, 6.106, 17.952], [-8.458, 7.745, 21.551], [-8.459, 9.418, 22.81], [-8.458, 9.415, 24.545], [-7.013, 8.579, 25.044], [-8.468, 9.415, 20.303], [-8.437, 9.426, 18.626], [-7.001, 8.599, 18.085], [0.099, 0.31, 15.665], [-3.204, -3.826, 15.661], [-3.578, 3.374, 15.627], [-6.874, -0.805, 15.656], [-2.837, 0.523, 15.636], [-6.122, -3.714, 15.634], [-6.479, 3.441, 15.652], [-2.566, 6.911, 15.676], [-5.485, -5.681, 14.064], [-1.764, -1.845, 14.195], [-8.62, -2.509, 14.203], [-5.077, 1.28, 14.232], [-1.066, 2.203, 14.214], [-4.629, -1.625, 14.244], [-4.191, 5.376, 14.058], [-7.933, 1.527, 14.184], [-3.612, -3.753, 12.766], [-7.223, -7.507, 12.766], [-6.862, -0.626, 12.766], [-3.25, 3.128, 12.766], [-6.441, -3.44, 12.766], [-2.829, 0.313, 12.766], [-2.468, 7.194, 12.766], [-6.08, 3.44, 12.766], [-1.806, -1.877, 11.288], [-5.417, -5.63, 11.288], [-5.056, 1.251, 11.288], [-8.668, -2.502, 11.288], [-4.635, -1.564, 11.288], [-1.023, 2.189, 11.288], [-7.885, 1.564, 11.288], [-4.274, 5.317, 11.288], [-7.223, -7.507, 9.8], [-3.612, -3.753, 9.8], [-3.25, 3.128, 9.8], [-6.862, -0.626, 9.8], [-2.829, 0.313, 9.8], [-6.441, -3.44, 9.8], [-6.08, 3.44, 9.8], [-2.468, 7.194, 9.8], [-5.417, -5.63, 8.35], [-1.806, -1.877, 8.35], [-8.668, -2.502, 8.35], [-5.056, 1.251, 8.35], [-1.023, 2.189, 8.35], [-4.635, -1.564, 8.35], [-4.274, 5.317, 8.35], [-7.885, 1.564, 8.35], [-3.612, -3.753, 7.0], [-7.223, -7.507, 7.0], [-6.862, -0.626, 7.0], [-3.25, 3.128, 7.0], [-6.441, -3.44, 7.0], [-2.829, 0.313, 7.0], [-2.468, 7.194, 7.0], [-6.08, 3.44, 7.0]]}, "structure_after_dft": {"cell_A": [[-2.889, 10.009, 0.0], [-7.223, -7.507, 0.0], [0.0, 0.0, 32.045]], "symbols": ["Mo", "N", "Si", "N", "N", "Si", "N", "Mo", "N", "Si", "N", "N", "Si", "N", "Mo", "N", "Si", "N", "N", "Si", "N", "Mo", "N", "Si", "N", "N", "Si", "N", "Mo", "N", "Si", "N", "N", "Si", "N", "Mo", "N", "Si", "N", "N", "Si", "N", "Mo", "N", "Si", "N", "N", "Si", "N", "Mo", "N", "Si", "N", "N", "Si", "N", "Mo", "N", "Si", "N", "N", "Si", "N", "Mo", "N", "Si", "N", "N", "Si", "N", "Mo", "N", "Si", "N", "N", "Si", "N", "Mo", "N", "Si", "N", "N", "Si", "N", "Mo", "N", "Si", "N", "N", "Si", "N", "Ti", "Ti", "Ti", "Ti", "Ti", "Ti", "Ti", "Ti", "Ti", "Ti", "Ti", "Ti", "Ti", "Ti", "Ti", "Ti", "Ti", "Ti", "Ti", "Ti", "Ti", "Ti", "Ti", "Ti", "Ti", "Ti", "Ti", "Ti", "Ti", "Ti", "Ti", "Ti", "Ti", "Ti", "Ti", "Ti", "Ti", "Ti", "Ti", "Ti", "Ti", "Ti", "Ti", "Ti", "Ti", "Ti", "Ti", "Ti", "Ti", "Ti", "Ti", "Ti", "Ti", "Ti", "Ti", "Ti"], "positions_A": [[-9.917, -4.767, 21.535], [-9.923, -3.102, 22.787], [-9.924, -3.1, 24.522], [-8.481, -3.934, 25.022], [-9.925, -3.084, 20.297], [-9.909, -3.076, 18.582], [-8.482, -3.928, 18.083], [-11.37, -2.268, 21.549], [-11.372, -0.605, 22.799], [-11.369, -0.6, 24.534], [-9.924, -1.434, 25.027], [-11.378, -0.608, 20.31], [-11.39, -0.591, 18.591], [-9.933, -1.395, 18.028], [-12.818, 0.231, 21.563], [-12.815, 1.902, 22.81], [-12.812, 1.902, 24.542], [-11.366, 1.068, 25.036], [-12.81, 1.913, 20.355], [-12.808, 1.885, 18.655], [-11.363, 1.077, 18.154], [-8.479, -2.264, 21.553], [-8.482, -0.602, 22.801], [-8.479, -0.599, 24.536], [-7.035, -1.436, 25.029], [-8.479, -0.603, 20.308], [-8.472, -0.58, 18.579], [-7.006, -1.397, 18.051], [-9.926, 0.232, 21.563], [-9.919, 1.904, 22.808], [-9.921, 1.903, 24.539], [-8.475, 1.069, 25.033], [-9.925, 1.914, 20.356], [-9.924, 1.893, 18.66], [-8.493, 1.088, 18.139], [-11.368, 2.743, 21.574], [-11.363, 4.418, 22.785], [-11.367, 4.409, 24.522], [-9.922, 3.576, 25.02], [-11.367, 4.387, 20.273], [-11.368, 4.397, 18.534], [-9.923, 3.524, 18.012], [-7.039, 0.239, 21.568], [-7.027, 1.912, 22.799], [-7.032, 1.905, 24.532], [-5.586, 1.072, 25.029], [-7.037, 1.914, 20.326], [-7.037, 1.894, 18.612], [-5.607, 1.062, 18.123], [-8.474, 2.744, 21.562], [-8.478, 4.415, 22.779], [-8.479, 4.408, 24.517], [-7.035, 3.576, 25.017], [-8.472, 4.394, 20.256], [-8.471, 4.386, 18.519], [-6.994, 3.547, 18.0], [-9.922, 5.238, 21.526], [-9.926, 6.9, 22.789], [-9.925, 6.907, 24.525], [-8.481, 6.073, 25.021], [-9.919, 6.925, 20.301], [-9.94, 6.925, 18.585], [-8.517, 6.077, 18.014], [-4.146, 0.242, 21.57], [-4.139, 1.915, 22.789], [-4.143, 1.906, 24.525], [-2.698, 1.073, 25.023], [-4.133, 1.903, 20.288], [-4.148, 1.889, 18.557], [-2.708, 1.022, 18.032], [-5.582, 2.741, 21.542], [-5.592, 4.406, 22.78], [-5.591, 4.407, 24.517], [-4.147, 3.575, 25.017], [-5.576, 4.408, 20.265], [-5.563, 4.419, 18.537], [-4.101, 3.566, 18.006], [-7.034, 5.235, 21.53], [-7.037, 6.896, 22.793], [-7.035, 6.906, 24.528], [-5.591, 6.072, 25.023], [-7.047, 6.903, 20.302], [-7.07, 6.929, 18.581], [-5.628, 6.104, 18.014], [-8.48, 7.741, 21.564], [-8.481, 9.41, 22.808], [-8.478, 9.41, 24.54], [-7.034, 8.572, 25.034], [-8.485, 9.412, 20.348], [-8.46, 9.426, 18.641], [-7.026, 8.601, 18.143], [0.099, 0.261, 15.639], [-3.336, -3.782, 15.639], [-3.408, 3.292, 15.596], [-6.928, -0.795, 15.685], [-2.835, 0.406, 15.626], [-6.285, -3.66, 15.607], [-6.351, 3.387, 15.645], [-2.536, 6.935, 15.686], [-5.472, -5.7, 14.149], [-1.783, -1.855, 14.263], [-8.677, -2.563, 14.228], [-5.104, 1.222, 14.303], [-1.016, 2.235, 14.212], [-4.581, -1.55, 14.303], [-4.209, 5.386, 14.155], [-7.886, 1.546, 14.24], [-3.612, -3.753, 12.806], [-7.223, -7.507, 12.806], [-6.862, -0.626, 12.806], [-3.25, 3.128, 12.806], [-6.441, -3.44, 12.806], [-2.829, 0.313, 12.806], [-2.468, 7.194, 12.806], [-6.08, 3.44, 12.806], [-1.806, -1.877, 11.338], [-5.417, -5.63, 11.338], [-5.056, 1.251, 11.338], [-8.668, -2.502, 11.338], [-4.635, -1.564, 11.338], [-1.023, 2.189, 11.338], [-7.885, 1.564, 11.338], [-4.274, 5.317, 11.338], [-7.223, -7.507, 9.882], [-3.612, -3.753, 9.882], [-3.25, 3.128, 9.882], [-6.862, -0.626, 9.882], [-2.829, 0.313, 9.882], [-6.441, -3.44, 9.882], [-6.08, 3.44, 9.882], [-2.468, 7.194, 9.882], [-5.417, -5.63, 8.429], [-1.806, -1.877, 8.429], [-8.668, -2.502, 8.429], [-5.056, 1.251, 8.429], [-1.023, 2.189, 8.429], [-4.635, -1.564, 8.429], [-4.274, 5.317, 8.429], [-7.885, 1.564, 8.429], [-3.612, -3.753, 7.082], [-7.223, -7.507, 7.082], [-6.862, -0.626, 7.082], [-3.25, 3.128, 7.082], [-6.441, -3.44, 7.082], [-2.829, 0.313, 7.082], [-2.468, 7.194, 7.082], [-6.08, 3.44, 7.082]]}}], "notes_on_the_results": {"notes": ["in the slab's own method the sheet's conduction edge lies at −0.13 eV from the Fermi level, so with 0.1 eV of smearing electrons enter that band and hold the Fermi level there; the electron barrier uses HSE06's edge with its spin–orbit shift, which lies at +0.07 eV from that one", "some of the sheet's atoms lie about a bond's length from the contact's, so mixed states may lie in its gap"]}, "run_times": ["starting structure from the learned potential PET-MAD, 2 runs (139 to 147 atoms): 140 to 192 s each on 16 vCPUs (AMD EPYC).", "r²SCAN+rVV10 relaxation in our DFT code, 2 runs (139 to 147 atoms): 613 to 685 s each on 60 vCPUs (AMD EPYC).", "r²SCAN+rVV10 single point in our DFT code, 2 runs (139 to 147 atoms): 502 to 1,492 s each on 60 vCPUs (Intel Xeon).", "r²SCAN+rVV10 single points on the whole and its two parts in our DFT code, 2 runs (139 to 147 atoms): 139 to 207 s each on 60 vCPUs (Intel Xeon)."]}